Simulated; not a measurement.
{"formula": "Ca2Rh3PtSb4", "space_group": "P-4m2", "property": "optical response and colour of a metal", "method": {"name": "r²SCAN", "program": "dft", "known_error": "In our tests on 21 metals, its reflectance near 633 nm missed the measured one by 4 percentage points in the median, but by 19 to 28 in copper, TiN and AuAl₂, and in an earlier test by 38 in VN."}, "notes": ["The spectrum is that of independent particles, without local fields or spin–orbit coupling. The free electrons' damping isn't calculated, but taken as 0.1 eV. The transitions between bands are smeared by 0.1 eV, and their lifetimes, which would smooth peaks and dips, are left out.", "A reflectance is a flat surface's at normal incidence, and the colour is that of its mirror reflection in daylight. They and ε are means over polarisations. The film is free-standing and has that mean ε, and the sunlight is AM1.5G. The sphere is far smaller than the wavelength, and a value for a range is a mean over photon energy.", "The lowest plasmon is taken as the first energy at which ε₁ rises through zero with an ε₂ under 2, or under 5 if that zero is sharp. The strongest peak of energy loss can lie far higher. Over 8 eV ε₁ often grazes zero, so the plasmon can be many eV wide, and another zero could have counted. Its energy hasn't been tested against measurement."], "structure": {"cell": {"a": 4.559, "c": 10.405}, "sites": [["Ca", "2g", 0, 0.5, 0.2455], ["Rh", "1a", 0, 0, 0], ["Rh", "2g", 0, 0.5, 0.6224], ["Pt", "1b", 0.5, 0.5, 0], ["Sb", "1c", 0.5, 0.5, 0.5], ["Sb", "1d", 0, 0, 0.5], ["Sb", "2g", 0, 0.5, 0.8691]], "relaxed_in": "r²SCAN", "starting_structure": "a calculated one from the Alexandria database"}, "values": {"unscreened_plasma_energy_of_free_electrons_eV": 4.32, "least_unscreened_plasma_energy_over_polarisations_eV": 2.89, "polarisation_of_plasmon_and_onset": "across c", "lowest_plasmon_eV": 15.92, "interband_onset_eV": null, "reflectance_percent": {"450 nm": 34, "550 nm": 45, "633 nm": 50, "650 nm": 53}, "permittivity_at_633_nm": {"ε1": -3.7, "ε2": 8.7}, "interband_ε2": {"0.5 eV": 55, "0.75 eV": 44, "1 eV": 31, "1.25 eV": 24, "1.5 eV": 15, "2 eV": 8.5, "3 eV": 6.6, "5 eV": 7.4}, "plasmonic_quality_−ε1/ε2_at_633_nm": 0.42, "colour_CIELAB": {"L*": 73, "a*": 0, "b*": 12, "C*": 12}, "sunlight_absorbed_by_an_opaque_piece_percent": 42, "daylight_through_a_10_nm_film_percent": 45, "width_of_hyperbolic_range_eV": 0.0, "absorption_of_a_small_sphere_in_water_um2_per_um3": {"400 to 700 nm": 28, "700 to 1350 nm": 6.9}, "mean_interband_ε2_from_800_to_2500_nm": 33}, "ground_state": {"method": "r²SCAN", "program": "dft", "energy_above_hull_meV_per_atom": 87, "magnetic_order": "none"}, "notes_on_the_results": {"notes": ["The free electrons' plasma energy is 4.32 eV (4.9 across c and 2.9 along c). The plasmon is given for light polarised across c, where the crystal conducts best. That polarisation's ε₁ first rises through zero at 2.51 eV, but with an ε₂ of 7.6 that is too damped to count as a plasmon. The lowest zero that is sharp, or has little loss, is the plasmon at 15.92 eV.", "Up to 8 eV, the mean ε₂ of the transitions between bands has a local peak of 8.8 at 5.5 eV. For light polarised across c, the ε₂ of the transitions between bands is already over 1 at 0.3 eV, the lowest energy that is looked at, so no onset is given. A clear window, in which it stays under 1 just above the plasmon, is looked for only where the plasmon lies under 5 eV.", "At 633 nm, by axis, ε is −2.0 + 8.4i across c and −7.1 + 9.3i along c. Depending on the polarisation, it reflects 45% across c and 61% along c, a contrast of 16 points.", "The absorption of a small sphere of it in water has no strong, clear peak between 0.5 and 5 eV. The sphere's plasmon needs ε₁ near −3.5 and a small ε₂.", "From 5.70 eV to 6.92 eV, ε₁ is negative for one polarisation and positive for another, and that is the widest of several such stretches. But to count as hyperbolic it has to be larger in size than ε₂ in both, and no such range is 0.05 eV wide. Within that stretch it comes nearest at 6.25 eV, where ε is −1.1 + 7.3i across c and 0.96 + 6.3i along c."]}, "run_times": {"this_property": ["r²SCAN single point with independent-particle optics (10 atoms, 294 k-points, 147-point k-mesh for the optics, 170 bands, k·p interpolation between the k-points): 1.8 min on 4 vCPUs (AMD EPYC)."]}}